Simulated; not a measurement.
{"material": "amorphous Ca₀.₆Y₀.₄O₁.₂ on GaN", "family": "amorphous insulators on GaN and silicon carbide", "design": {"channel": "GaN", "host": "Ca", "guest": "Y", "share": 0.4, "nitrogen": 0}, "what": "one periodic stack of partly crystallised Ca₀.₆Y₀.₄O₁.₂ and GaN(0001), with two interfaces", "formula": "Ca30Ga120Y20H18N120O69", "method": "Quenched from the melt with the learned potential PET-MAD, and partly relaxed in r²SCAN with the channel's inner planes held. The barriers use this stack's line-up, HSE06 edges for the channel, and dielectric-dependent PBE0 edges for the vibrating glass. The channel is two mirrored halves, whose backs are capped with hydrogen and face each other across a gap.", "check_against_measurements": {"summary": "Barriers for holes were compared with 18 photoemission values from three groups, mostly of simple oxides on GaN. A change of insulator within one group's values was 0.63 eV off, against 1.03 eV for predicting no change, but among the metal oxides alone it was hardly better than predicting no change. Barriers for electrons failed the same check (1.6 eV off, no better than no change), and oxynitrides, the interface's own dipole and the other properties are unchecked.", "properties": {"barrier for holes": {"bar": "missed, with an error in a change of 0.63 eV, where 0.5 was allowed and predicting no change gives 1.03", "least_change_taken_as_resolved": "0.65 eV"}}, "failed": {"barrier for electrons": "an error in a change of 1.63 eV, against a bar of 0.50 and 1.60 for predicting no change"}}, "known_limit": "Against 12 measured cases on GaN and SiC, ten of this method's conduction edges were within about 0.8 eV, as often high as low. MgO's was about 3 eV too low, and that of an oxide of Al and Ti 1.5 eV too high. So a change in the barrier for electrons between insulators was no better than predicting none.", "caveats": ["By our own rule, a cell is partly crystallised if its cations' strongest Bragg peak is over half a perfect crystal's. Glassy ones have 0.15 to 0.4 of it, and some lie between.", "The hybrid's gaps of these glasses can miss those of real films by about 2 eV either way. Silica's is 9.9 eV against a measured 8.9 (Afanas'ev and Stesmans, 2000), and MgO's barriers on GaN are 2.3 eV for holes and 0.1 for electrons, against a measured 1.2 and 2.8 (Supardan and colleagues, 2019)."], "caution": "Some of these results are doubtful; see the notes after them.", "quench_ps": 13.8, "partly_crystallised": true, "strongest_bragg_peak_of_the_cations": 0.534, "barriers_ev": {"electrons": 1.192, "holes": 0.842}, "r2scan_gap_at_one_k_point_ev": 1.834, "largest_force_left_ev_angstrom": 0.079, "structure_from_learned_potential": {"lattice_angstrom": [[9.567, 5.524, 0.0], [-9.567, 5.524, 0.0], [0.0, 0.0, 51.578]], "sites_fractional": [["Ga", 0.0084, 0.5071, 0.5456], ["Ga", 0.164, 0.8385, 0.5436], ["Ga", 0.0027, 0.9964, 0.545], ["Ga", 0.1637, 0.322, 0.5464], ["Ga", 0.3284, 0.6648, 0.5444], ["Ga", 0.3457, 0.171, 0.546], ["Ga", 0.4969, 0.511, 0.5449], ["Ga", 0.677, 0.8357, 0.5446], ["Ga", 0.4993, 0.989, 0.5432], ["Ga", 0.6687, 0.3302, 0.5455], ["Ga", 0.8246, 0.6525, 0.5447], ["Ga", 0.8341, 0.1685, 0.5357], ["N", 0.1676, 0.6724, 0.5311], ["N", 0.3383, 0.0024, 0.5319], ["N", 0.1727, 0.1617, 0.5326], ["N", 0.3232, 0.4941, 0.5322], ["N", 0.5037, 0.8251, 0.5314], ["N", 0.5061, 0.3421, 0.5331], ["N", 0.6676, 0.6673, 0.5312], ["N", 0.8391, 0.0032, 0.531], ["N", 0.6634, 0.1624, 0.5309], ["N", 0.836, 0.4928, 0.532], ["N", 0.9907, 0.8257, 0.5316], ["N", 0.0037, 0.3359, 0.5322], ["Ga", 0.167, 0.6678, 0.4937], ["Ga", 0.3335, 0.0007, 0.494], ["Ga", 0.1679, 0.1661, 0.4945], ["Ga", 0.3322, 0.4993, 0.4942], ["Ga", 0.5004, 0.8314, 0.4938], ["Ga", 0.5006, 0.3348, 0.4946], ["Ga", 0.6668, 0.6663, 0.4938], ["Ga", 0.8339, 0.9977, 0.4927], ["Ga", 0.6639, 0.1665, 0.4927], ["Ga", 0.8339, 0.4992, 0.4942], ["Ga", 0.9983, 0.8318, 0.494], ["Ga", 0.0038, 0.3369, 0.4933], ["N", 0.0, 0.5, 0.4812], ["N", 0.1667, 0.8333, 0.4812], ["N", 0.0, 0.0, 0.4812], ["N", 0.1667, 0.3333, 0.4812], ["N", 0.3333, 0.6667, 0.4812], ["N", 0.3333, 0.1667, 0.4812], ["N", 0.5, 0.5, 0.4812], ["N", 0.6667, 0.8333, 0.4812], ["N", 0.5, 0.0, 0.4812], ["N", 0.6667, 0.3333, 0.4812], ["N", 0.8333, 0.6667, 0.4812], ["N", 0.8333, 0.1667, 0.4812], ["Ga", 0.0, 0.5, 0.4433], ["Ga", 0.1667, 0.8333, 0.4433], ["Ga", 0.0, 0.0, 0.4433], ["Ga", 0.1667, 0.3333, 0.4433], ["Ga", 0.3333, 0.6667, 0.4433], ["Ga", 0.3333, 0.1667, 0.4433], ["Ga", 0.5, 0.5, 0.4433], ["Ga", 0.6667, 0.8333, 0.4433], ["Ga", 0.5, 0.0, 0.4433], ["Ga", 0.6667, 0.3333, 0.4433], ["Ga", 0.8333, 0.6667, 0.4433], ["Ga", 0.8333, 0.1667, 0.4433], ["N", 0.1667, 0.6667, 0.4309], ["N", 0.3333, 1.0, 0.4309], ["N", 0.1667, 0.1667, 0.4309], ["N", 0.3333, 0.5, 0.4309], ["N", 0.5, 0.8333, 0.4309], ["N", 0.5, 0.3333, 0.4309], ["N", 0.6667, 0.6667, 0.4309], ["N", 0.8333, 1.0, 0.4309], ["N", 0.6667, 0.1667, 0.4309], ["N", 0.8333, 0.5, 0.4309], ["N", 0.0, 0.8333, 0.4309], ["N", 1.0, 0.3333, 0.4309], ["Ga", 0.1667, 0.6667, 0.3929], ["Ga", 0.3333, 1.0, 0.3929], ["Ga", 0.1667, 0.1667, 0.3929], ["Ga", 0.3333, 0.5, 0.3929], ["Ga", 0.5, 0.8333, 0.3929], ["Ga", 0.5, 0.3333, 0.3929], ["Ga", 0.6667, 0.6667, 0.3929], ["Ga", 0.8333, 1.0, 0.3929], ["Ga", 0.6667, 0.1667, 0.3929], ["Ga", 0.8333, 0.5, 0.3929], ["Ga", 0.0, 0.8333, 0.3929], ["Ga", 1.0, 0.3333, 0.3929], ["N", 0.0, 0.5, 0.3805], ["N", 0.1667, 0.8333, 0.3805], ["N", 0.0, 0.0, 0.3805], ["N", 0.1667, 0.3333, 0.3805], ["N", 0.3333, 0.6667, 0.3805], ["N", 0.3333, 0.1667, 0.3805], ["N", 0.5, 0.5, 0.3805], ["N", 0.6667, 0.8333, 0.3805], ["N", 0.5, 0.0, 0.3805], ["N", 0.6667, 0.3333, 0.3805], ["N", 0.8333, 0.6667, 0.3805], ["N", 0.8333, 0.1667, 0.3805], ["Ga", 0.0, 0.5, 0.3426], ["Ga", 0.1667, 0.8333, 0.3426], ["Ga", 0.0, 0.0, 0.3426], ["Ga", 0.1667, 0.3333, 0.3426], ["Ga", 0.3333, 0.6667, 0.3426], ["Ga", 0.3333, 0.1667, 0.3426], ["Ga", 0.5, 0.5, 0.3426], ["Ga", 0.6667, 0.8333, 0.3426], ["Ga", 0.5, 0.0, 0.3426], ["Ga", 0.6667, 0.3333, 0.3426], ["Ga", 0.8333, 0.6667, 0.3426], ["Ga", 0.8333, 0.1667, 0.3426], ["N", 0.1667, 0.6667, 0.3302], ["N", 0.3333, 1.0, 0.3302], ["N", 0.1667, 0.1667, 0.3302], ["N", 0.3333, 0.5, 0.3302], ["N", 0.5, 0.8333, 0.3302], ["N", 0.5, 0.3333, 0.3302], ["N", 0.6667, 0.6667, 0.3302], ["N", 0.8333, 1.0, 0.3302], ["N", 0.6667, 0.1667, 0.3302], ["N", 0.8333, 0.5, 0.3302], ["N", 0.0, 0.8333, 0.3302], ["N", 1.0, 0.3333, 0.3302], ["H", 0.3333, 1.0, 0.3104], ["H", 0.1667, 0.1667, 0.3104], ["H", 0.3333, 0.5, 0.3104], ["H", 0.5, 0.8333, 0.3104], ["H", 0.6667, 0.6667, 0.3104], ["H", 0.6667, 0.1667, 0.3104], ["H", 0.8333, 0.5, 0.3104], ["H", 0.0, 0.8333, 0.3104], ["H", 1.0, 0.3333, 0.3104], ["Ga", 0.0019, 0.5003, 0.9981], ["Ga", 0.1704, 0.8315, 0.996], ["Ga", 0.0028, 0.0054, 0.9961], ["Ga", 0.1705, 0.332, 0.9988], ["Ga", 0.334, 0.6663, 0.999], ["Ga", 0.3366, 0.1623, 0.9984], ["Ga", 0.5001, 0.4952, 0.9999], ["Ga", 0.6682, 0.8306, 0.9997], ["Ga", 0.5094, 0.9996, 0.9979], ["Ga", 0.6671, 0.336, 1.0], ["Ga", 0.8369, 0.6699, 0.0074], ["Ga", 0.8351, 0.1699, 0.0082], ["N", 0.1667, 0.6658, 0.0115], ["N", 0.3386, 0.9961, 0.0108], ["N", 0.1689, 0.1646, 0.0115], ["N", 0.335, 0.5001, 0.0122], ["N", 0.5028, 0.8319, 0.012], ["N", 0.4995, 0.3303, 0.0128], ["N", 0.6664, 0.6641, 0.0131], ["N", 0.8347, 0.0004, 0.0121], ["N", 0.6678, 0.17, 0.0133], ["N", 0.8367, 0.5016, 0.0128], ["N", 0.0046, 0.8391, 0.011], ["N", 0.0049, 0.3358, 0.0125], ["Ga", 0.1673, 0.6675, 0.0493], ["Ga", 0.3341, 0.9994, 0.049], ["Ga", 0.1675, 0.1666, 0.0493], ["Ga", 0.3335, 0.5005, 0.0499], ["Ga", 0.4996, 0.8332, 0.0498], ["Ga", 0.4989, 0.3324, 0.0502], ["Ga", 0.6644, 0.6658, 0.0512], ["Ga", 0.834, 0.9977, 0.0507], ["Ga", 0.6639, 0.1663, 0.0512], ["Ga", 0.8339, 0.4982, 0.051], ["Ga", 0.0042, 0.8372, 0.0501], ["Ga", 0.0037, 0.3364, 0.0509], ["N", 0.0, 0.5, 0.0628], ["N", 0.1667, 0.8333, 0.0628], ["N", 0.0, 0.0, 0.0628], ["N", 0.1667, 0.3333, 0.0628], ["N", 0.3333, 0.6667, 0.0628], ["N", 0.3333, 0.1667, 0.0628], ["N", 0.5, 0.5, 0.0628], ["N", 0.6667, 0.8333, 0.0628], ["N", 0.5, 0.0, 0.0628], ["N", 0.6667, 0.3333, 0.0628], ["N", 0.8333, 0.6667, 0.0628], ["N", 0.8333, 0.1667, 0.0628], ["Ga", 0.0, 0.5, 0.1007], ["Ga", 0.1667, 0.8333, 0.1007], ["Ga", 0.0, 0.0, 0.1007], ["Ga", 0.1667, 0.3333, 0.1007], ["Ga", 0.3333, 0.6667, 0.1007], ["Ga", 0.3333, 0.1667, 0.1007], ["Ga", 0.5, 0.5, 0.1007], ["Ga", 0.6667, 0.8333, 0.1007], ["Ga", 0.5, 0.0, 0.1007], ["Ga", 0.6667, 0.3333, 0.1007], ["Ga", 0.8333, 0.6667, 0.1007], ["Ga", 0.8333, 0.1667, 0.1007], ["N", 0.1667, 0.6667, 0.1131], ["N", 0.3333, 1.0, 0.1131], ["N", 0.1667, 0.1667, 0.1131], ["N", 0.3333, 0.5, 0.1131], ["N", 0.5, 0.8333, 0.1131], ["N", 0.5, 0.3333, 0.1131], ["N", 0.6667, 0.6667, 0.1131], ["N", 0.8333, 1.0, 0.1131], ["N", 0.6667, 0.1667, 0.1131], ["N", 0.8333, 0.5, 0.1131], ["N", 0.0, 0.8333, 0.1131], ["N", 1.0, 0.3333, 0.1131], ["Ga", 0.1667, 0.6667, 0.1511], ["Ga", 0.3333, 1.0, 0.1511], ["Ga", 0.1667, 0.1667, 0.1511], ["Ga", 0.3333, 0.5, 0.1511], ["Ga", 0.5, 0.8333, 0.1511], ["Ga", 0.5, 0.3333, 0.1511], ["Ga", 0.6667, 0.6667, 0.1511], ["Ga", 0.8333, 1.0, 0.1511], ["Ga", 0.6667, 0.1667, 0.1511], ["Ga", 0.8333, 0.5, 0.1511], ["Ga", 0.0, 0.8333, 0.1511], ["Ga", 1.0, 0.3333, 0.1511], ["N", 0.0, 0.5, 0.1635], ["N", 0.1667, 0.8333, 0.1635], ["N", 0.0, 0.0, 0.1635], ["N", 0.1667, 0.3333, 0.1635], ["N", 0.3333, 0.6667, 0.1635], ["N", 0.3333, 0.1667, 0.1635], ["N", 0.5, 0.5, 0.1635], ["N", 0.6667, 0.8333, 0.1635], ["N", 0.5, 0.0, 0.1635], ["N", 0.6667, 0.3333, 0.1635], ["N", 0.8333, 0.6667, 0.1635], ["N", 0.8333, 0.1667, 0.1635], ["Ga", 0.0, 0.5, 0.2014], ["Ga", 0.1667, 0.8333, 0.2014], ["Ga", 0.0, 0.0, 0.2014], ["Ga", 0.1667, 0.3333, 0.2014], ["Ga", 0.3333, 0.6667, 0.2014], ["Ga", 0.3333, 0.1667, 0.2014], ["Ga", 0.5, 0.5, 0.2014], ["Ga", 0.6667, 0.8333, 0.2014], ["Ga", 0.5, 0.0, 0.2014], ["Ga", 0.6667, 0.3333, 0.2014], ["Ga", 0.8333, 0.6667, 0.2014], ["Ga", 0.8333, 0.1667, 0.2014], ["N", 0.1667, 0.6667, 0.2138], ["N", 0.3333, 1.0, 0.2138], ["N", 0.1667, 0.1667, 0.2138], ["N", 0.3333, 0.5, 0.2138], ["N", 0.5, 0.8333, 0.2138], ["N", 0.5, 0.3333, 0.2138], ["N", 0.6667, 0.6667, 0.2138], ["N", 0.8333, 1.0, 0.2138], ["N", 0.6667, 0.1667, 0.2138], ["N", 0.8333, 0.5, 0.2138], ["N", 0.0, 0.8333, 0.2138], ["N", 1.0, 0.3333, 0.2138], ["H", 0.3333, 1.0, 0.2336], ["H", 0.1667, 0.1667, 0.2336], ["H", 0.3333, 0.5, 0.2336], ["H", 0.5, 0.8333, 0.2336], ["H", 0.6667, 0.6667, 0.2336], ["H", 0.6667, 0.1667, 0.2336], ["H", 0.8333, 0.5, 0.2336], ["H", 0.0, 0.8333, 0.2336], ["H", 1.0, 0.3333, 0.2336], ["O", 0.3752, 0.3532, 0.6311], ["O", 0.9725, 0.6839, 0.6267], ["O", 0.8401, 0.9763, 0.8522], ["O", 0.7207, 0.5953, 0.8121], ["O", 0.5121, 0.9625, 0.5779], ["O", 0.4387, 0.8998, 0.7331], ["O", 0.088, 0.2011, 0.7125], ["O", 0.9914, 0.0215, 0.9613], ["O", 0.967, 0.2626, 0.8029], ["Y", 0.7091, 0.2587, 0.8783], ["Ca", 0.102, 0.6979, 0.8739], ["O", 0.9823, 0.0006, 0.6339], ["Y", 0.6591, 0.6593, 0.7142], ["O", 0.142, 0.0685, 0.8961], ["O", 0.7357, 0.1217, 0.9112], ["Ca", 0.1534, 0.9935, 0.9379], ["O", 0.8575, 0.4537, 0.684], ["Ca", 0.3231, 0.3437, 0.7163], ["Ca", 0.1753, 0.4543, 0.6052], ["O", 0.9891, 0.9903, 0.5802], ["O", 0.0405, 0.5295, 0.5809], ["O", 0.769, 0.8783, 0.7229], ["Ca", 0.6764, 0.0135, 0.7111], ["Ca", 0.1833, 0.7319, 0.7628], ["Ca", 0.9957, 0.9702, 0.7177], ["O", 0.676, 0.3489, 0.9653], ["O", 0.5668, 0.3211, 0.8605], ["O", 0.9405, 0.3044, 0.6236], ["O", 0.6173, 0.9908, 0.6284], ["Ca", 0.7961, 0.0308, 0.9474], ["O", 0.5302, 0.0771, 0.6796], ["Ca", 0.6743, 0.3731, 0.8211], ["O", 0.6503, 0.3447, 0.6339], ["Y", 0.43, 0.8751, 0.6574], ["Ca", 0.7703, 0.8881, 0.6602], ["O", 0.2328, 0.8056, 0.6834], ["O", 0.5818, 0.4928, 0.6801], ["O", 0.2492, 0.4184, 0.6779], ["Ca", 0.5368, 0.9895, 0.7748], ["O", 0.5025, 0.495, 0.9643], ["O", 0.197, 0.6581, 0.9073], ["O", 0.5859, 0.7034, 0.8668], ["Ca", 0.186, 0.1199, 0.6023], ["O", 0.3872, 0.1954, 0.5822], ["O", 0.3412, 0.6742, 0.9632], ["Ca", 0.7626, 0.2181, 0.6551], ["O", 0.6015, 0.9114, 0.8108], ["O", 0.6897, 0.8211, 0.9648], ["O", 0.4416, 0.2249, 0.715], ["Ca", 0.3615, 0.6271, 0.8834], ["O", 0.485, 0.5484, 0.5798], ["Ca", 0.6738, 0.7649, 0.8269], ["O", 0.7857, 0.231, 0.7308], ["O", 0.3175, 0.9448, 0.6275], ["Ca", 0.8815, 0.3249, 0.7701], ["O", 0.3434, 0.1615, 0.9629], ["Y", 0.336, 0.3299, 0.9426], ["Y", 0.515, 0.1024, 0.6048], ["Ca", 0.678, 0.3469, 0.7162], ["O", 0.1301, 0.2776, 0.5812], ["O", 0.8639, 0.1151, 0.6769], ["Y", 0.3772, 0.8708, 0.8317], ["O", 0.6807, 0.2072, 0.7947], ["Y", 0.0023, 0.6591, 0.7084], ["Y", 0.6647, 0.9317, 0.8817], ["Ca", 0.8448, 0.6326, 0.7765], ["O", 0.1629, 0.829, 0.961], ["O", 0.2432, 0.656, 0.8461], ["O", 0.7916, 0.5766, 0.7334], ["O", 0.2135, 0.919, 0.8544], ["Ca", 0.8915, 0.1062, 0.6022], ["O", 0.5687, 0.0188, 0.9638], ["Ca", 0.8548, 0.4408, 0.6048], ["Y", 0.7798, 0.1264, 0.8234], ["Y", 0.1805, 0.7431, 0.6034], ["O", 0.3579, 0.671, 0.6316], ["O", 0.7105, 0.3911, 0.9103], ["O", 0.178, 0.3409, 0.9634], ["Y", 0.0948, 0.1946, 0.6686], ["Y", 0.5176, 0.774, 0.5992], ["Ca", 0.4501, 0.2442, 0.6665], ["O", 0.3154, 0.6775, 0.5798], ["Ca", 0.6755, 0.5541, 0.8766], ["O", 0.5171, 0.8112, 0.9119], ["Ca", 0.0501, 0.4711, 0.8213], ["O", 0.5824, 0.0397, 0.8588], ["O", 0.1509, 0.8678, 0.5783], ["Ca", 0.1549, 0.5024, 0.939], ["O", 0.8458, 0.3445, 0.8456], ["Y", 0.7767, 0.5627, 0.6574], ["O", 0.6792, 0.6783, 0.6316], ["O", 0.4522, 0.566, 0.7283], ["Ca", 0.3546, 0.1139, 0.8776], ["Ca", 0.8357, 0.5231, 0.9428], ["O", 0.9072, 0.7242, 0.8798], ["O", 0.7167, 0.8555, 0.5801], ["Ca", 0.1072, 0.883, 0.656], ["Y", 0.5411, 0.417, 0.6008], ["O", 0.9832, 0.4829, 0.9633], ["Y", 0.4395, 0.5515, 0.6563], ["O", 0.9889, 0.5561, 0.7858], ["O", 0.8952, 0.7597, 0.6821], ["Y", 0.5871, 0.1815, 0.937], ["O", 0.116, 0.8552, 0.7328], ["O", 0.1127, 0.5649, 0.7273], ["O", 0.2115, 0.086, 0.6776], ["O", 0.3644, 0.4938, 0.9163], ["O", 0.3963, 0.0592, 0.916], ["Ca", 0.3417, 0.8437, 0.9339], ["Ca", 0.9877, 0.3395, 0.708], ["Y", 0.8667, 0.7899, 0.6024], ["Y", 0.335, 0.9949, 0.711], ["O", 0.6648, 0.2987, 0.5809], ["O", 0.7835, 0.6015, 0.5796], ["Y", 0.5102, 0.6748, 0.9425], ["Ca", 0.3445, 0.6744, 0.7123], ["O", 0.5365, 0.7676, 0.6791], ["Y", 0.0145, 0.9354, 0.8663], ["O", 0.3276, 0.8743, 0.7929]]}, "structure_after_r2scan": {"lattice_angstrom": [[9.567, 5.524, 0.0], [-9.567, 5.524, 0.0], [0.0, 0.0, 51.578]], "sites_fractional": [["Ga", 0.0062, 0.5073, 0.5455], ["Ga", 0.1638, 0.8386, 0.5436], ["Ga", 0.0005, 0.9956, 0.5453], ["Ga", 0.1617, 0.3221, 0.5464], ["Ga", 0.3265, 0.6643, 0.5446], ["Ga", 0.3426, 0.1704, 0.5461], ["Ga", 0.4959, 0.5114, 0.5449], ["Ga", 0.6741, 0.8356, 0.5447], ["Ga", 0.4973, 0.989, 0.5434], ["Ga", 0.6657, 0.33, 0.5456], ["Ga", 0.8239, 0.6534, 0.5448], ["Ga", 0.833, 0.1685, 0.5361], ["N", 0.1663, 0.6722, 0.5311], ["N", 0.3375, 0.0032, 0.5318], ["N", 0.1702, 0.1614, 0.5327], ["N", 0.3222, 0.4942, 0.5322], ["N", 0.5016, 0.8254, 0.5315], ["N", 0.5036, 0.3418, 0.5331], ["N", 0.6668, 0.6681, 0.5313], ["N", 0.8372, 0.0028, 0.5311], ["N", 0.6621, 0.1623, 0.5312], ["N", 0.8336, 0.4927, 0.5321], ["N", 0.9902, 0.8259, 0.5317], ["N", 0.0022, 0.3364, 0.5322], ["Ga", 0.1669, 0.6678, 0.4938], ["Ga", 0.3334, 0.0009, 0.494], ["Ga", 0.1677, 0.166, 0.4947], ["Ga", 0.3319, 0.4993, 0.4944], ["Ga", 0.5001, 0.8314, 0.4939], ["Ga", 0.5002, 0.3349, 0.4948], ["Ga", 0.6668, 0.6666, 0.4939], ["Ga", 0.8338, 0.9977, 0.493], ["Ga", 0.6637, 0.1664, 0.493], ["Ga", 0.8337, 0.4993, 0.4943], ["Ga", 0.9981, 0.8318, 0.4942], ["Ga", 0.0036, 0.337, 0.4935], ["N", 0.0, 0.5, 0.4812], ["N", 0.1667, 0.8333, 0.4812], ["N", 0.0, 0.0, 0.4812], ["N", 0.1667, 0.3333, 0.4812], ["N", 0.3333, 0.6667, 0.4812], ["N", 0.3333, 0.1667, 0.4812], ["N", 0.5, 0.5, 0.4812], ["N", 0.6667, 0.8333, 0.4812], ["N", 0.5, 0.0, 0.4812], ["N", 0.6667, 0.3333, 0.4812], ["N", 0.8333, 0.6667, 0.4812], ["N", 0.8333, 0.1667, 0.4812], ["Ga", 0.0, 0.5, 0.4433], ["Ga", 0.1667, 0.8333, 0.4433], ["Ga", 0.0, 0.0, 0.4433], ["Ga", 0.1667, 0.3333, 0.4433], ["Ga", 0.3333, 0.6667, 0.4433], ["Ga", 0.3333, 0.1667, 0.4433], ["Ga", 0.5, 0.5, 0.4433], ["Ga", 0.6667, 0.8333, 0.4433], ["Ga", 0.5, 0.0, 0.4433], ["Ga", 0.6667, 0.3333, 0.4433], ["Ga", 0.8333, 0.6667, 0.4433], ["Ga", 0.8333, 0.1667, 0.4433], ["N", 0.1667, 0.6667, 0.4309], ["N", 0.3333, 1.0, 0.4309], ["N", 0.1667, 0.1667, 0.4309], ["N", 0.3333, 0.5, 0.4309], ["N", 0.5, 0.8333, 0.4309], ["N", 0.5, 0.3333, 0.4309], ["N", 0.6667, 0.6667, 0.4309], ["N", 0.8333, 1.0, 0.4309], ["N", 0.6667, 0.1667, 0.4309], ["N", 0.8333, 0.5, 0.4309], ["N", 0.0, 0.8333, 0.4309], ["N", 1.0, 0.3333, 0.4309], ["Ga", 0.1667, 0.6667, 0.3929], ["Ga", 0.3333, 1.0, 0.3929], ["Ga", 0.1667, 0.1667, 0.3929], ["Ga", 0.3333, 0.5, 0.3929], ["Ga", 0.5, 0.8333, 0.3929], ["Ga", 0.5, 0.3333, 0.3929], ["Ga", 0.6667, 0.6667, 0.3929], ["Ga", 0.8333, 1.0, 0.3929], ["Ga", 0.6667, 0.1667, 0.3929], ["Ga", 0.8333, 0.5, 0.3929], ["Ga", 0.0, 0.8333, 0.3929], ["Ga", 1.0, 0.3333, 0.3929], ["N", 0.0, 0.5, 0.3805], ["N", 0.1667, 0.8333, 0.3805], ["N", 0.0, 0.0, 0.3805], ["N", 0.1667, 0.3333, 0.3805], ["N", 0.3333, 0.6667, 0.3805], ["N", 0.3333, 0.1667, 0.3805], ["N", 0.5, 0.5, 0.3805], ["N", 0.6667, 0.8333, 0.3805], ["N", 0.5, 0.0, 0.3805], ["N", 0.6667, 0.3333, 0.3805], ["N", 0.8333, 0.6667, 0.3805], ["N", 0.8333, 0.1667, 0.3805], ["Ga", 0.0, 0.5, 0.3426], ["Ga", 0.1667, 0.8333, 0.3426], ["Ga", 0.0, 0.0, 0.3426], ["Ga", 0.1667, 0.3333, 0.3426], ["Ga", 0.3333, 0.6667, 0.3426], ["Ga", 0.3333, 0.1667, 0.3426], ["Ga", 0.5, 0.5, 0.3426], ["Ga", 0.6667, 0.8333, 0.3426], ["Ga", 0.5, 0.0, 0.3426], ["Ga", 0.6667, 0.3333, 0.3426], ["Ga", 0.8333, 0.6667, 0.3426], ["Ga", 0.8333, 0.1667, 0.3426], ["N", 0.1667, 0.6667, 0.3302], ["N", 0.3333, 1.0, 0.3302], ["N", 0.1667, 0.1667, 0.3302], ["N", 0.3333, 0.5, 0.3302], ["N", 0.5, 0.8333, 0.3302], ["N", 0.5, 0.3333, 0.3302], ["N", 0.6667, 0.6667, 0.3302], ["N", 0.8333, 1.0, 0.3302], ["N", 0.6667, 0.1667, 0.3302], ["N", 0.8333, 0.5, 0.3302], ["N", 0.0, 0.8333, 0.3302], ["N", 1.0, 0.3333, 0.3302], ["H", 0.3333, 1.0, 0.3104], ["H", 0.1667, 0.1667, 0.3104], ["H", 0.3333, 0.5, 0.3104], ["H", 0.5, 0.8333, 0.3104], ["H", 0.6667, 0.6667, 0.3104], ["H", 0.6667, 0.1667, 0.3104], ["H", 0.8333, 0.5, 0.3104], ["H", 0.0, 0.8333, 0.3104], ["H", 1.0, 0.3333, 0.3104], ["Ga", 0.9987, 0.5013, 0.9979], ["Ga", 0.1662, 0.8336, 0.9963], ["Ga", 0.9983, 0.0071, 0.9962], ["Ga", 0.1695, 0.3334, 0.9986], ["Ga", 0.3307, 0.6674, 0.999], ["Ga", 0.3353, 0.1644, 0.9984], ["Ga", 0.499, 0.4977, 0.9995], ["Ga", 0.6656, 0.8322, 0.9993], ["Ga", 0.5053, 0.9998, 0.9982], ["Ga", 0.6652, 0.3361, 0.0003], ["Ga", 0.8354, 0.6709, 0.0073], ["Ga", 0.834, 0.1708, 0.0081], ["N", 0.1638, 0.6673, 0.0114], ["N", 0.336, 0.9977, 0.011], ["N", 0.1674, 0.1658, 0.0114], ["N", 0.3338, 0.5019, 0.0121], ["N", 0.5, 0.8323, 0.012], ["N", 0.498, 0.3328, 0.0127], ["N", 0.6652, 0.6663, 0.0127], ["N", 0.8314, 0.0006, 0.0124], ["N", 0.6662, 0.1699, 0.0133], ["N", 0.8345, 0.5023, 0.0129], ["N", 0.0018, 0.841, 0.0113], ["N", 0.004, 0.3371, 0.0123], ["Ga", 0.1669, 0.6677, 0.0492], ["Ga", 0.3337, 0.9997, 0.049], ["Ga", 0.1673, 0.1667, 0.0492], ["Ga", 0.3333, 0.5006, 0.0497], ["Ga", 0.4992, 0.8332, 0.0497], ["Ga", 0.4985, 0.3328, 0.0501], ["Ga", 0.664, 0.6659, 0.0509], ["Ga", 0.8336, 0.9977, 0.0507], ["Ga", 0.6636, 0.1662, 0.0511], ["Ga", 0.8338, 0.4985, 0.0509], ["Ga", 0.0038, 0.8373, 0.05], ["Ga", 0.0038, 0.3367, 0.0507], ["N", 0.0, 0.5, 0.0628], ["N", 0.1667, 0.8333, 0.0628], ["N", 0.0, 0.0, 0.0628], ["N", 0.1667, 0.3333, 0.0628], ["N", 0.3333, 0.6667, 0.0628], ["N", 0.3333, 0.1667, 0.0628], ["N", 0.5, 0.5, 0.0628], ["N", 0.6667, 0.8333, 0.0628], ["N", 0.5, 0.0, 0.0628], ["N", 0.6667, 0.3333, 0.0628], ["N", 0.8333, 0.6667, 0.0628], ["N", 0.8333, 0.1667, 0.0628], ["Ga", 0.0, 0.5, 0.1007], ["Ga", 0.1667, 0.8333, 0.1007], ["Ga", 0.0, 0.0, 0.1007], ["Ga", 0.1667, 0.3333, 0.1007], ["Ga", 0.3333, 0.6667, 0.1007], ["Ga", 0.3333, 0.1667, 0.1007], ["Ga", 0.5, 0.5, 0.1007], ["Ga", 0.6667, 0.8333, 0.1007], ["Ga", 0.5, 0.0, 0.1007], ["Ga", 0.6667, 0.3333, 0.1007], ["Ga", 0.8333, 0.6667, 0.1007], ["Ga", 0.8333, 0.1667, 0.1007], ["N", 0.1667, 0.6667, 0.1131], ["N", 0.3333, 1.0, 0.1131], ["N", 0.1667, 0.1667, 0.1131], ["N", 0.3333, 0.5, 0.1131], ["N", 0.5, 0.8333, 0.1131], ["N", 0.5, 0.3333, 0.1131], ["N", 0.6667, 0.6667, 0.1131], ["N", 0.8333, 1.0, 0.1131], ["N", 0.6667, 0.1667, 0.1131], ["N", 0.8333, 0.5, 0.1131], ["N", 0.0, 0.8333, 0.1131], ["N", 1.0, 0.3333, 0.1131], ["Ga", 0.1667, 0.6667, 0.1511], ["Ga", 0.3333, 1.0, 0.1511], ["Ga", 0.1667, 0.1667, 0.1511], ["Ga", 0.3333, 0.5, 0.1511], ["Ga", 0.5, 0.8333, 0.1511], ["Ga", 0.5, 0.3333, 0.1511], ["Ga", 0.6667, 0.6667, 0.1511], ["Ga", 0.8333, 1.0, 0.1511], ["Ga", 0.6667, 0.1667, 0.1511], ["Ga", 0.8333, 0.5, 0.1511], ["Ga", 0.0, 0.8333, 0.1511], ["Ga", 1.0, 0.3333, 0.1511], ["N", 0.0, 0.5, 0.1635], ["N", 0.1667, 0.8333, 0.1635], ["N", 0.0, 0.0, 0.1635], ["N", 0.1667, 0.3333, 0.1635], ["N", 0.3333, 0.6667, 0.1635], ["N", 0.3333, 0.1667, 0.1635], ["N", 0.5, 0.5, 0.1635], ["N", 0.6667, 0.8333, 0.1635], ["N", 0.5, 0.0, 0.1635], ["N", 0.6667, 0.3333, 0.1635], ["N", 0.8333, 0.6667, 0.1635], ["N", 0.8333, 0.1667, 0.1635], ["Ga", 0.0, 0.5, 0.2014], ["Ga", 0.1667, 0.8333, 0.2014], ["Ga", 0.0, 0.0, 0.2014], ["Ga", 0.1667, 0.3333, 0.2014], ["Ga", 0.3333, 0.6667, 0.2014], ["Ga", 0.3333, 0.1667, 0.2014], ["Ga", 0.5, 0.5, 0.2014], ["Ga", 0.6667, 0.8333, 0.2014], ["Ga", 0.5, 0.0, 0.2014], ["Ga", 0.6667, 0.3333, 0.2014], ["Ga", 0.8333, 0.6667, 0.2014], ["Ga", 0.8333, 0.1667, 0.2014], ["N", 0.1667, 0.6667, 0.2138], ["N", 0.3333, 1.0, 0.2138], ["N", 0.1667, 0.1667, 0.2138], ["N", 0.3333, 0.5, 0.2138], ["N", 0.5, 0.8333, 0.2138], ["N", 0.5, 0.3333, 0.2138], ["N", 0.6667, 0.6667, 0.2138], ["N", 0.8333, 1.0, 0.2138], ["N", 0.6667, 0.1667, 0.2138], ["N", 0.8333, 0.5, 0.2138], ["N", 0.0, 0.8333, 0.2138], ["N", 1.0, 0.3333, 0.2138], ["H", 0.3333, 1.0, 0.2336], ["H", 0.1667, 0.1667, 0.2336], ["H", 0.3333, 0.5, 0.2336], ["H", 0.5, 0.8333, 0.2336], ["H", 0.6667, 0.6667, 0.2336], ["H", 0.6667, 0.1667, 0.2336], ["H", 0.8333, 0.5, 0.2336], ["H", 0.0, 0.8333, 0.2336], ["H", 1.0, 0.3333, 0.2336], ["O", 0.3631, 0.3528, 0.6308], ["O", 0.9603, 0.6862, 0.6266], ["O", 0.8015, 0.9677, 0.8527], ["O", 0.6834, 0.5905, 0.8127], ["O", 0.5055, 0.9619, 0.5782], ["O", 0.426, 0.9081, 0.7332], ["O", 0.0747, 0.204, 0.7131], ["O", 0.9786, 0.0271, 0.9619], ["O", 0.9239, 0.2558, 0.8046], ["Y", 0.6623, 0.2496, 0.8791], ["Ca", 0.0676, 0.6916, 0.8752], ["O", 0.9698, 0.0045, 0.6345], ["Y", 0.6434, 0.6627, 0.7134], ["O", 0.1038, 0.0578, 0.8965], ["O", 0.7016, 0.1155, 0.9107], ["Ca", 0.1348, 0.9959, 0.9379], ["O", 0.8446, 0.459, 0.6841], ["Ca", 0.3094, 0.3484, 0.7169], ["Ca", 0.1613, 0.4504, 0.6055], ["O", 0.9836, 0.9872, 0.5804], ["O", 0.0337, 0.5299, 0.5809], ["O", 0.7552, 0.8841, 0.7189], ["Ca", 0.6593, 0.0206, 0.7115], ["Ca", 0.1447, 0.7237, 0.7635], ["Ca", 0.9827, 0.9736, 0.7182], ["O", 0.6692, 0.3438, 0.9657], ["O", 0.5226, 0.3156, 0.8616], ["O", 0.9284, 0.3042, 0.6228], ["O", 0.6051, 0.9918, 0.6288], ["Ca", 0.7764, 0.0354, 0.9466], ["O", 0.515, 0.0795, 0.6795], ["Ca", 0.6301, 0.3675, 0.8221], ["O", 0.6416, 0.3512, 0.634], ["Y", 0.4161, 0.8765, 0.6577], ["Ca", 0.7592, 0.8921, 0.6622], ["O", 0.2179, 0.8078, 0.6835], ["O", 0.5701, 0.4971, 0.68], ["O", 0.2395, 0.4161, 0.6778], ["Ca", 0.4959, 0.9853, 0.7756], ["O", 0.5009, 0.5019, 0.9639], ["O", 0.1658, 0.6481, 0.9081], ["O", 0.5499, 0.6981, 0.867], ["Ca", 0.178, 0.1219, 0.6028], ["O", 0.378, 0.1952, 0.5822], ["O", 0.3298, 0.6739, 0.9632], ["Ca", 0.7517, 0.2218, 0.6546], ["O", 0.5587, 0.9043, 0.812], ["O", 0.6779, 0.8261, 0.9642], ["O", 0.427, 0.2295, 0.7149], ["Ca", 0.3298, 0.6195, 0.8834], ["O", 0.4843, 0.5499, 0.5796], ["Ca", 0.6337, 0.7579, 0.8271], ["O", 0.7675, 0.2368, 0.7312], ["O", 0.3059, 0.9454, 0.6276], ["Ca", 0.8398, 0.3183, 0.7715], ["O", 0.3458, 0.1665, 0.9627], ["Y", 0.3378, 0.3359, 0.942], ["Y", 0.504, 0.0998, 0.6048], ["Ca", 0.6633, 0.3546, 0.7156], ["O", 0.1237, 0.2777, 0.5811], ["O", 0.8523, 0.1236, 0.6772], ["Y", 0.3379, 0.8628, 0.8321], ["O", 0.6379, 0.2007, 0.796], ["Y", 0.9917, 0.6653, 0.7074], ["Y", 0.6296, 0.9288, 0.8816], ["Ca", 0.8067, 0.6253, 0.777], ["O", 0.1508, 0.8353, 0.9616], ["O", 0.2052, 0.65, 0.8471], ["O", 0.7734, 0.5825, 0.7334], ["O", 0.1709, 0.9095, 0.8549], ["Ca", 0.882, 0.1041, 0.603], ["O", 0.5547, 0.018, 0.9638], ["Ca", 0.8451, 0.4452, 0.6043], ["Y", 0.7359, 0.1202, 0.8245], ["Y", 0.1739, 0.7418, 0.6038], ["O", 0.3427, 0.6728, 0.6316], ["O", 0.6628, 0.3796, 0.9119], ["O", 0.1794, 0.3428, 0.9633], ["Y", 0.0817, 0.1964, 0.6695], ["Y", 0.5105, 0.7739, 0.5999], ["Ca", 0.4359, 0.2481, 0.6666], ["O", 0.3106, 0.6755, 0.5799], ["Ca", 0.6353, 0.5481, 0.8777], ["O", 0.4846, 0.8051, 0.9119], ["Ca", 0.0083, 0.4646, 0.8227], ["O", 0.5414, 0.0339, 0.8594], ["O", 0.1562, 0.87, 0.578], ["Ca", 0.1454, 0.4979, 0.9395], ["O", 0.8, 0.3366, 0.8466], ["Y", 0.7655, 0.5655, 0.6572], ["O", 0.6641, 0.6826, 0.6314], ["O", 0.4394, 0.5717, 0.7286], ["Ca", 0.3131, 0.1064, 0.8775], ["Ca", 0.8191, 0.511, 0.9414], ["O", 0.87, 0.7152, 0.8816], ["O", 0.7087, 0.8578, 0.5803], ["Ca", 0.0947, 0.8856, 0.6557], ["Y", 0.5286, 0.4128, 0.6013], ["O", 0.9749, 0.4826, 0.9633], ["Y", 0.4264, 0.5546, 0.6563], ["O", 0.9495, 0.5485, 0.7867], ["O", 0.8841, 0.7625, 0.6815], ["Y", 0.5515, 0.175, 0.9384], ["O", 0.1023, 0.8591, 0.7323], ["O", 0.0981, 0.5701, 0.7276], ["O", 0.1978, 0.0863, 0.6779], ["O", 0.3523, 0.4946, 0.9163], ["O", 0.3633, 0.0539, 0.9157], ["Ca", 0.3152, 0.8369, 0.9334], ["Ca", 0.9718, 0.3411, 0.7095], ["Y", 0.853, 0.7896, 0.603], ["Y", 0.3197, 0.0001, 0.7107], ["O", 0.6559, 0.2972, 0.5809], ["O", 0.7827, 0.605, 0.5796], ["Y", 0.4988, 0.6787, 0.942], ["Ca", 0.3325, 0.6829, 0.7137], ["O", 0.5174, 0.7657, 0.6792], ["Y", 0.9741, 0.9247, 0.8671], ["O", 0.2877, 0.8652, 0.7935]]}, "definitions": "The barrier for holes is the channel's valence edge less the insulator's, and that for electrons is the insulator's conduction edge less the channel's. By our own rule, the glass's valence edge passes over one filled level for every 20 anions, which in oxides usually puts it 0.2 to 0.7 eV under the highest, and with nitrogen can put it further. Its conduction edge passes over up to as many empty levels that are spread over fewer than ten atoms.", "notes_on_the_results": {"caveats": ["Half or more of this design's stacks partly crystallised, so its mean barriers aren't those of a wholly amorphous insulator."]}, "run_times": ["r²SCAN and HSE06 on the channel's crystal (4 atoms): 11 s on 16 vCPUs (Intel Xeon).", "melt, quench and vibrations of the glass with PET-MAD, 6 runs (110 atoms): 2,236 to 2,325 s each on 4 vCPUs (AMD EPYC).", "r²SCAN relaxation of the glass in the DFT code, 6 runs (110 atoms): 191 to 569 s each on 16 vCPUs (Intel Xeon).", "levels of the glass in the DFT code, once with HSE06 and twice with dielectric-dependent PBE0, 6 runs (110 atoms): 421 to 804 s each on 16 vCPUs (Intel Xeon).", "melt and quench of the insulator on the channel with PET-MAD, 10 runs (287 atoms): 636 to 1,698 s each on 16 vCPUs (AMD EPYC, Intel Xeon).", "r²SCAN relaxation of the stack in the DFT code, 10 runs (377 atoms): 643 to 1,570 s each on 16 vCPUs (Intel Xeon)."]}